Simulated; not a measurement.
{"formula": "Sc4Pd15In", "space_group": "P4/mmm", "property": "optical response and colour of a metal", "method": {"name": "r²SCAN", "program": "dft", "known_error": "In our tests on 21 metals, its reflectance near 633 nm missed the measured one by 4 percentage points in the median, but by 19 to 28 in copper, TiN and AuAl₂, and in an earlier test by 38 in VN."}, "notes": ["The spectrum is that of independent particles, without local fields or spin–orbit coupling. The free electrons' damping isn't calculated, but taken as 0.1 eV. The transitions between bands are smeared by 0.1 eV, and their lifetimes, which would smooth peaks and dips, are left out.", "A reflectance is a flat surface's at normal incidence, and the colour is that of its mirror reflection in daylight. They and ε are means over polarisations. The film is free-standing and has that mean ε, and the sunlight is AM1.5G. The sphere is far smaller than the wavelength, and a value for a range is a mean over photon energy.", "The lowest plasmon is taken as the first energy at which ε₁ rises through zero with an ε₂ under 2, or under 5 if that zero is sharp. The strongest peak of energy loss can lie far higher. Over 8 eV ε₁ often grazes zero, so the plasmon can be many eV wide, and another zero could have counted. Its energy hasn't been tested against measurement."], "values": {"unscreened_plasma_energy_of_free_electrons_eV": 3.93, "least_unscreened_plasma_energy_over_polarisations_eV": 3.11, "polarisation_of_plasmon_and_onset": "across c", "lowest_plasmon_eV": 8.98, "interband_onset_eV": null, "reflectance_percent": {"450 nm": 69, "550 nm": 60, "633 nm": 52, "650 nm": 51}, "permittivity_at_633_nm": {"ε1": 18, "ε2": 24}, "interband_ε2": {"0.5 eV": 62, "0.75 eV": 21, "1 eV": 12, "1.25 eV": 12, "1.5 eV": 15, "2 eV": 25, "3 eV": 12, "5 eV": 7.0}, "colour_CIELAB": {"L*": 81, "a*": -3, "b*": -7, "C*": 8}, "sunlight_absorbed_by_an_opaque_piece_percent": 44, "daylight_through_a_10_nm_film_percent": 12, "width_of_hyperbolic_range_eV": 0.0, "absorption_of_a_small_sphere_in_water_um2_per_um3": {"400 to 700 nm": 9.8, "700 to 1350 nm": 5.9}, "mean_interband_ε2_from_800_to_2500_nm": 20}, "structure": {"cell": {"a": 3.975, "c": 19.938}, "sites": [["Sc", "2g", 0, 0, 0.2005], ["Sc", "2g", 0, 0, 0.4006], ["Pd", "1c", 0.5, 0.5, 0], ["Pd", "2e", 0, 0.5, 0.5], ["Pd", "2h", 0.5, 0.5, 0.2015], ["Pd", "2h", 0.5, 0.5, 0.4002], ["Pd", "4i", 0, 0.5, 0.1019], ["Pd", "4i", 0, 0.5, 0.301], ["In", "1a", 0, 0, 0]], "relaxed_in": "r²SCAN", "starting_structure": "a guess, made by putting other elements into another crystal's structure, and relaxing or resizing it with learned potentials"}, "ground_state": {"method": "r²SCAN", "program": "dft", "energy_above_hull_meV_per_atom": 3, "magnetic_order": "none"}, "notes_on_the_results": {"notes": ["The free electrons' plasma energy is 3.93 eV (4.3 across c and 3.1 along c). The plasmon is given for light polarised across c, where the crystal conducts best. That polarisation's ε₁ first rises through zero at 1.09 eV, but with an ε₂ of 13 that is too damped to count as a plasmon. The lowest zero that is sharp, or has little loss, is the plasmon at 8.98 eV.", "Up to 8 eV, the mean ε₂ of the transitions between bands has local peaks of 39 at 2.4 eV and 15 at 4.0 eV. For light polarised across c, the ε₂ of the transitions between bands is already over 1 at 0.3 eV, the lowest energy that is looked at, so no onset is given. A clear window, in which it stays under 1 just above the plasmon, is looked for only where the plasmon lies under 5 eV.", "Between 0.5 and 5 eV, a small sphere of it in water absorbs with its most prominent peak at 3.39 eV, where its cross-section for each volume is 34 μm² per μm³ and ε is −2.2 + 9.8i for the polarisation that absorbs most. By 5 eV that cross-section has risen further, to 76. The sphere's plasmon needs ε₁ near −3.5 and a small ε₂.", "From 3.56 eV to 3.75 eV, ε₁ is negative for one polarisation and positive for another. But to count as hyperbolic it has to be larger in size than ε₂ in both, and no such range is 0.05 eV wide. Within that stretch it comes nearest at 3.67 eV, where ε is 0.65 + 13i across c and −0.64 + 12i along c."]}, "run_times": {"this_property": ["r²SCAN single point with independent-particle optics (20 atoms, 256 k-points, 128-point k-mesh for the optics, 356 bands, k·p interpolation between the k-points): 2.2 min on 16 vCPUs (Intel Xeon)."]}}